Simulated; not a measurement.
{"series": "B crossing amorphous Ta–N", "what_changes": "the share of N", "about": "These values are gathered from the members' own records, and the series may have further members that aren't given here. A pair of members is compared in the methods that have both. The methods disagree on it if two put it in opposite orders, each by more than any stated margin, and it's otherwise too close to tell if one is within that margin. Signs are counted likewise. A percentage is null where the mean size is within the margin. Agreement between methods doesn't show that they're right.", "quantities": [{"quantity": "the solution energy at a cell's lowest site, from the element's gas (or diamond, or α-boron), in eV", "methods_and_checks": ["Plane-wave PAW DFT in VASP 6.6.1, as means over periodic cells of 100 to 120 atoms that learned potentials quenched. The learned potential PET-MAD-S 1.6 mapped the guest's sites and hops. r²SCAN chose among them, and relaxed the lowest site and the highest saddle. PBEsol and RPBE are single points on those structures, scaled to their own volumes of the host, and may themselves prefer others. No value includes vibrations, and the search can miss a lower site or chain. Between the cells of one glass, the activation energy of diffusion has a standard deviation of about 15%. The solution energy's is 0.06 eV for H in alloys and 0.2 eV in nitrides and carbides (of a typical 0.4 eV), 0.2 to 0.3 eV for N, O and F (about 10%), 0.3 to 0.4 eV for B, C and Cl (35 to 50%), and 0.2, 0.45 and 0.7 eV for He, S and Ar (about 20%). Br's is 0.7 eV, as large as its typical value. A smaller difference between two hosts may be chance. This sort of case hasn't been checked against measurements. For H in metallic glasses, the same calculation mostly gave barriers that were too high, by 30 to 80%, and too low a D."], "members": [{"member": "amorphous Ta₂N", "note": "Its record lists doubts.", "r²SCAN": -1.66, "PBEsol": -1.64, "RPBE": -1.51}, {"member": "amorphous TaN", "note": "Its record lists doubts.", "r²SCAN": -0.69, "PBEsol": -0.6, "RPBE": -0.64}, {"member": "amorphous Ta₄N₅", "note": "Its record lists doubts.", "r²SCAN": -0.5, "PBEsol": -0.8, "RPBE": -0.43}], "agreement": {"margin": 0.05, "all methods": {"on_each_member's_sign": {"agree": 3, "disagree": 0}, "on_each_pair's_order": {"agree": 2, "disagree": 1}}, "PBEsol against r²SCAN": {"on_each_member's_sign": {"agree": 3, "disagree": 0}, "on_each_pair's_order": {"agree": 2, "disagree": 1}, "mean_difference": -0.0633, "mean_absolute_difference_as_percent_of_the_mean_size": 14.4, "mean_absolute_difference_in_changes_between_members_as_percent_of_their_mean_size": 33.6}, "RPBE against r²SCAN": {"on_each_member's_sign": {"agree": 3, "disagree": 0}, "on_each_pair's_order": {"agree": 3, "disagree": 0}, "mean_difference": 0.09, "mean_absolute_difference_as_percent_of_the_mean_size": 9.5, "mean_absolute_difference_in_changes_between_members_as_percent_of_their_mean_size": 8.6}}}, {"quantity": "the activation energy of permeation: the highest saddle on the lowest endless chain, from the element's gas (or diamond, or α-boron), in eV", "methods_and_checks": ["Plane-wave PAW DFT in VASP 6.6.1, as means over periodic cells of 100 to 120 atoms that learned potentials quenched. The learned potential PET-MAD-S 1.6 mapped the guest's sites and hops. r²SCAN chose among them, and relaxed the lowest site and the highest saddle. PBEsol and RPBE are single points on those structures, scaled to their own volumes of the host, and may themselves prefer others. No value includes vibrations, and the search can miss a lower site or chain. Between the cells of one glass, the activation energy of diffusion has a standard deviation of about 15%. The solution energy's is 0.06 eV for H in alloys and 0.2 eV in nitrides and carbides (of a typical 0.4 eV), 0.2 to 0.3 eV for N, O and F (about 10%), 0.3 to 0.4 eV for B, C and Cl (35 to 50%), and 0.2, 0.45 and 0.7 eV for He, S and Ar (about 20%). Br's is 0.7 eV, as large as its typical value. A smaller difference between two hosts may be chance. This sort of case hasn't been checked against measurements. For H in metallic glasses, the same calculation mostly gave barriers that were too high, by 30 to 80%, and too low a D."], "members": [{"member": "amorphous Ta₂N", "note": "Its record lists doubts.", "r²SCAN": 1.7, "PBEsol": 1.47, "RPBE": 1.58}, {"member": "amorphous TaN", "note": "Its record lists doubts.", "r²SCAN": 2.69, "PBEsol": 2.53, "RPBE": 2.42}, {"member": "amorphous Ta₄N₅", "note": "Its record lists doubts.", "r²SCAN": 2.52, "PBEsol": 2.07, "RPBE": 2.34}], "agreement": {"margin": 0.05, "all methods": {"on_each_member's_sign": {"agree": 3, "disagree": 0}, "on_each_pair's_order": {"agree": 3, "disagree": 0}}, "PBEsol against r²SCAN": {"on_each_member's_sign": {"agree": 3, "disagree": 0}, "on_each_pair's_order": {"agree": 3, "disagree": 0}, "mean_difference": -0.28, "mean_absolute_difference_as_percent_of_the_mean_size": 12.2, "mean_absolute_difference_in_changes_between_members_as_percent_of_their_mean_size": 29.3}, "RPBE against r²SCAN": {"on_each_member's_sign": {"agree": 3, "disagree": 0}, "on_each_pair's_order": {"agree": 3, "disagree": 0}, "mean_difference": -0.19, "mean_absolute_difference_as_percent_of_the_mean_size": 8.2, "mean_absolute_difference_in_changes_between_members_as_percent_of_their_mean_size": 15.2}}}, {"quantity": "the activation energy of diffusion: the highest saddle on the lowest endless chain, over the lowest site, in eV", "methods_and_checks": ["Plane-wave PAW DFT in VASP 6.6.1, as means over periodic cells of 100 to 120 atoms that learned potentials quenched. The learned potential PET-MAD-S 1.6 mapped the guest's sites and hops. r²SCAN chose among them, and relaxed the lowest site and the highest saddle. PBEsol and RPBE are single points on those structures, scaled to their own volumes of the host, and may themselves prefer others. No value includes vibrations, and the search can miss a lower site or chain. Between the cells of one glass, the activation energy of diffusion has a standard deviation of about 15%. The solution energy's is 0.06 eV for H in alloys and 0.2 eV in nitrides and carbides (of a typical 0.4 eV), 0.2 to 0.3 eV for N, O and F (about 10%), 0.3 to 0.4 eV for B, C and Cl (35 to 50%), and 0.2, 0.45 and 0.7 eV for He, S and Ar (about 20%). Br's is 0.7 eV, as large as its typical value. A smaller difference between two hosts may be chance. This sort of case hasn't been checked against measurements. For H in metallic glasses, the same calculation mostly gave barriers that were too high, by 30 to 80%, and too low a D."], "members": [{"member": "amorphous Ta₂N", "note": "Its record lists doubts.", "r²SCAN": 3.36, "PBEsol": 3.11, "RPBE": 3.09}, {"member": "amorphous TaN", "note": "Its record lists doubts.", "r²SCAN": 3.38, "PBEsol": 3.13, "RPBE": 3.06}, {"member": "amorphous Ta₄N₅", "note": "Its record lists doubts.", "r²SCAN": 3.03, "PBEsol": 2.87, "RPBE": 2.78}], "agreement": {"margin": 0.05, "all methods": {"on_each_member's_sign": {"agree": 3, "disagree": 0}, "on_each_pair's_order": {"agree": 2, "disagree": 0, "too_close_to_tell": 1}}, "PBEsol against r²SCAN": {"on_each_member's_sign": {"agree": 3, "disagree": 0}, "on_each_pair's_order": {"agree": 2, "disagree": 0, "too_close_to_tell": 1}, "mean_difference": -0.22, "mean_absolute_difference_as_percent_of_the_mean_size": 6.8, "mean_absolute_difference_in_changes_between_members_as_percent_of_their_mean_size": 25.7}, "RPBE against r²SCAN": {"on_each_member's_sign": {"agree": 3, "disagree": 0}, "on_each_pair's_order": {"agree": 2, "disagree": 0, "too_close_to_tell": 1}, "mean_difference": -0.28, "mean_absolute_difference_as_percent_of_the_mean_size": 8.6, "mean_absolute_difference_in_changes_between_members_as_percent_of_their_mean_size": 20.0}}}]}